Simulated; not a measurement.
{"formula": "CsBaUO4", "space_group": "I4mm", "property": "refractive index and optical absorption", "method": {"name": "r²SCAN+U by independent particles, moved to HSE06's gap, without excitons, local fields, phonons or spin–orbit coupling", "program": "dft", "known_error": "We have no test on magnets, and in our tests on 54 other crystals with direct gaps over 1.2 eV, it missed the refractive index measured below the gap by 3% on average."}, "notes": ["In a magnet one shift for all transitions is crude, and those within an ion's own shell, which colour many such crystals, are missing. With uranium, spin–orbit coupling could lower the edge by anything from almost nothing to about 1.2 eV, and no value from this spectrum is corrected for that. If p, d or f levels of uranium form a band edge, spin–orbit coupling mixes them, which can brighten a weak or forbidden transition, though not one that parity forbids, and can shrink the spread between polarisations. r²SCAN+U misplaces the f levels of uranium, so the transitions from or to them are unreliable.", "Spin–orbit coupling, which is left out, splits a partly filled f shell, and may change the gap and this spectrum markedly.", "The onsets share the error of HSE06's gap. We have no test on such magnets, and in our tests on four magnetic dioxides of actinides HSE06 missed the measured gap by 0.3 eV on average.", "The remaining notes are on the crystal's structure and ground state.", "The ground state's moments on uranium are the spins alone, without the orbital moments that spin–orbit coupling brings. The real moments on uranium, and their order, may be quite different, or they may vanish.", "In our tests on UO₂, CeO₂ and CeF₃, the gap in r²SCAN+U was about 1 to 3 eV too narrow (against the measured gaps in Chen and Kaltsoyannis, J. Phys. Chem. C 126, 11426, 2022; Lukens et al., Chemical Science, 2023; and Itoh et al., Journal of Luminescence, 2009).", "With spin–orbit coupling a gap in r²SCAN+U is usually too narrow, so it needn't be nearer the real one than the gap without.", "r²SCAN+U can choose the wrong magnetic order, or give one to a crystal that really has none."], "caution": "Some of these results are doubtful; see the notes after them.", "structure": {"cell": {"a": 4.447, "c": 13.861}, "sites": [["Cs", "2a", 0, 0, 0], ["Ba", "2a", 0, 0, 0.2974], ["U", "2a", 0, 0, 0.6507], ["O", "2a", 0, 0, 0.5034], ["O", "2a", 0, 0, 0.798], ["O", "4b", 0, 0.5, 0.1667]], "relaxed_in": "r²SCAN+U (U = 1 eV on uranium)", "starting_structure": "a calculated one from the Alexandria database"}, "values": {"refractive_index_at_long_wavelengths": 1.93, "electronic_permittivity": 3.71, "refractive_index_at_589_nm": 1.96, "refractive_index_at_589_nm_by_polarisation": {"across c": 1.93, "along c": 2.03}, "birefringence_at_long_wavelengths": 0.094, "birefringence_at_589_nm": 0.098, "abbe_number": 36, "onset_of_direct_absorption_at_1_per_μm_eV": 5.01, "onset_above_band_gap_eV": 1.43, "onset_of_direct_absorption_at_10_per_μm_eV": 5.56, "direct_absorption_at_589_nm_per_μm": 0, "efficiency_of_an_ideal_solar_cell_0.5_μm_thick_by_direct_absorption_percent": 0.1}, "ground_state": {"method": "r²SCAN+U", "program": "dft", "energy_above_hull_meV_per_atom": 33, "magnetic_order": "antiferromagnetic"}, "notes_on_the_results": {"notes": ["Every transition is moved up by 1.28 eV, which makes the least direct gap 3.61 eV, as in HSE06. The band gap in HSE06 is 3.59 eV, and without phonons nothing is absorbed between the two.", "The transition across r²SCAN+U's least direct gap is forbidden or nearly so: its Kane energy 2|p|²/m is under 0.01 eV. The first transition at that point whose mean Kane energy is 1 eV or more lies 1.98 eV higher.", "Direct absorption that is under 1 per μm, but can still matter in a thick piece, begins at the least direct gap of 3.61 eV.", "Some polarisation reaches 1 per μm at 4.15 eV, but from 4.29 to 4.99 eV none does, and only at 5.06 eV do they all. By axis, it is first reached at 5.05 eV across c and 4.15 eV along c. In between, the strongest absorption falls back to 0.08 per μm, at 4.67 eV.", "Up to 11 eV, the mean ε₂, smoothed by 0.1 eV, has peaks of 2.5 at 5.8 eV and 5.7 at 8.2 eV.", "A weaker band lies below the main absorption, and the onset at 1 per μm may be either's."]}, "run_times": {"this_property": ["HSE06 single point with band energies, 2 runs (14 atoms, 36 k-points, bands at 3 k-points, spin-polarised): 5.2 to 7.0 min each on 16 vCPUs (Intel Xeon).", "PBEsol+U single point, 2 runs (14 atoms, 3×3×3 k-mesh, spin-polarised): 24 to 42 s each on 4 vCPUs (Intel Xeon).", "PBEsol+U search for the lowest filling of the orbitals (14 atoms, 3×3×3 k-mesh, spin-polarised, light settings): 26 s on 4 vCPUs (Intel Xeon).", "r²SCAN+U single point with independent-particle optics, 2 runs (14 atoms, 144 k-points, spin-polarised): 38 s (1 k-point for the optics, 57 empty bands) and 37 min (88 empty bands, k·p interpolation between the k-points) on 16 vCPUs (Intel Xeon).", "Together these used 14 vCPU-hours."]}}